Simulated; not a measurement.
{"formula": "Rb3Np2S7", "space_group": "Cmmm", "property": "plasma frequency and Fermi velocity", "method": {"name": "r²SCAN+rVV10", "program": "The DFT code and BoltzTraP2 26.3.1", "known_error": "In our tests on 28 metals, its plasma frequencies missed the measured ones by 13% in the median and were mostly too high, most of all in the magnets Fe and FeSn, at 1.7 and 2.6 times the measured."}, "notes": ["BoltzTraP2 interpolated the bands from 307 irreducible k-points. The sums over the Fermi surface are at 300 K, without spin–orbit coupling. The plasma frequency is Drude's, unscreened. All electrons are taken to have one mean free path λ, which isn't calculated. Correlations that make electrons heavier are left out.", "In reality an actinide's 5f bands are much changed by spin–orbit coupling and by correlation, which are left out, so these figures are only a rough guide wherever those bands reach the Fermi level.", "These are the figures of the magnetic order that is given, and can change much with that order.", "The remaining notes are on the crystal's structure and ground state.", "A partly filled 5f shell has several states in r²SCAN, and a calculation can end in one that is up to 0.1 eV per atom above the lowest, with another gap and another ranking of the magnetic orders.", "The ground state's moments on neptunium are the spins alone, without the orbital moments that spin–orbit coupling brings. The real moments on neptunium, and their order, may be quite different, or they may vanish.", "r²SCAN puts the filled 5f levels of neptunium too high and the empty ones too low, which can close a gap.", "r²SCAN+rVV10 can give a metal moments that are too large, or that the real one lacks, and can choose the wrong order."], "caution": "Some of these results are doubtful; see the notes after them.", "values": {"plasma_frequency_eV": 1.28, "rms_fermi_velocity_1e5_m_per_s": 3.5, "resistivity_times_mean_free_path_1e-16_ohm_m2": 114, "lowest_plasma_frequency_eV": 0.06, "highest_plasma_frequency_eV": 2.02, "resistivity_times_mean_free_path_along_best_axis_1e-16_ohm_m2": 46.2, "resistivity_times_mean_free_path_along_worst_axis_1e-16_ohm_m2": null}, "structure": {"cell": {"a": 5.188, "b": 25.1, "c": 5.151}, "sites": [["Rb", "2a", 0, 0, 0], ["Rb", "4i", 0, 0.1918, 0], ["Np", "4j", 0, 0.3973, 0.5], ["S", "2c", 0.5, 0, 0.5], ["S", "4i", 0, 0.3995, 0], ["S", "4j", 0, 0.1005, 0.5], ["S", "4j", 0, 0.3, 0.5]], "relaxed_in": "r²SCAN+rVV10", "starting_structure": "a calculated one from the Alexandria database"}, "ground_state": {"method": "r²SCAN+rVV10", "program": "dft", "energy_above_hull_meV_per_atom": 133, "magnetic_order": "antiferromagnetic"}, "notes_on_the_results": {"notes": ["The plasma frequency is 2.02 eV along c, 0.92 along a and 0.06 along b, with a root mean square of 1.28. On their own k-mesh, these sums have 0.14 states per eV and atom at the Fermi level.", "The resistivity times λ is 46.2 × 10⁻¹⁶ Ω m² along c, 215 along a and 19000 along b, with a harmonic mean of 114. A product of over 999 isn't given as a value, since it is only rough, and the k-mesh's noise can make it far too low.", "A plasma frequency under 0.2 eV may be mostly the k-mesh's noise.", "The remaining notes are on the crystal's structure and ground state.", "Spin–orbit coupling takes the ground state's density of states at the Fermi level from 0.16 to 0.22 per eV per atom."]}, "run_times": {"this_property": ["r²SCAN+rVV10 single point with band energies, 5 runs (12 atoms, 256 k-points, spin-polarised): from 3.2 min (bands at 125 k-points) to 4.8 min (bands at 320 k-points) on 16 vCPUs (Intel Xeon), summing to 20 min.", "BoltzTraP2, band interpolation and Boltzmann transport, 3 runs (12 atoms, 14 bands): from 3 s (125 irreducible k-points) to 6 s (307 irreducible k-points) on 4 vCPUs (AMD EPYC), summing to 13 s.", "Together these used 5.4 vCPU-hours."]}}